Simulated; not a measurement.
{"kind": "the pinning of a ferroelectric domain wall by a point defect", "material": "PbTiO₃", "phase": "the tetragonal perovskite (P4mm), whose non-polar parent is cubic", "condition": "on its own relaxed lattice", "wall": "head-to-tail 90° wall on (101)", "defect": "Zr in place of Ti, neutral", "site": "at (0.5, 0.5, 0.5) of the non-polar parent's cell", "method": "Plane-wave PAW DFT at 0 K, with no applied field and no zero-point energy, in our DFT code, whose builds are named with the runs below. The main method is r²SCAN+rVV10, on whose forces the structures were relaxed. The periodic cell has 260 sites and two walls, and is 37 Å long. Its vectors are held at the clean cell's for each place. The defect repeats every 9.6 Å along the wall, one to 89 Å², and every energy is for that area. One wall was put at 7 places, 1.4 Å apart. At each, the defect began on its own site, wherever the switching had carried that, and its diffusion wasn't searched. Deep in a domain the defect lies 10.0 Å or more from either wall. Each time DFT relaxed it, the learned potential PET-MAD then relaxed 11 shaken copies, and DFT tried the lowest other forms that it found, and those from the wall's other places, if any. These walls slide easily, so each was held in place by one weighted sum of the polar shifts about it, with steps that PET-MAD proposed, and the barriers are read from those seven energies, which makes them lower bounds. At the lowest place the wall was then let go. The values in r²SCAN, PBEsol, LDA and HSE06 are single points on the main method's structures, which tend to agree better than separate relaxations would. In one test such points' barriers in the LDA and HSE06 changed by 15 mJ/m² with the cell's length, which is more than this wall's whole barrier, so those aren't given. Our DFT code's energies are on a shifted 2×2×1 k-mesh, at a cutoff of 540 eV (510 in HSE06). Its search for lower electronic states was on for each of those points, which were closed shells, without spin.", "numerical_checks": "For 55 cases in AlN, GaN and ZnO, a cell of 1.5 or 2 times the area, with longer columns, changed 54 bindings by 0.012 eV on average (7% of their mean size, and 0.15 eV at most, though some under 0.04 eV rose by half or more), and one by 0.22 eV, or 46% (GaN's N vacancy with a charge of +3, which took another form in the wider cell). But the barrier through the defect, less the clean wall's, fell in 46 of the 47 that have one, on average by about 100% of its mean size, and in nine enough to change its sign. For three defects in PbTiO₃, at 2.25 times the area, those two changes were 27% and 87%. For six at HfO₂'s Pbca wall, at twice the area, they were 7% and 104%, and for a charged vacancy the second changed sign. At another of HfO₂'s (010) walls three bindings fell by 8 to 38%, most for a charged vacancy that had held the wall partway through a step. So barriers, and such bindings, hold only for the cell that is named. Other walls of fluorites, and the niobates, hadn't been compared so. In 16 cases VASP's bindings on the same structures differed by 4% on average. Three times as many shaken copies changed none of 15 defects in AlN, HfO₂ and PbTiO₃ by over 1 meV, but shakes can miss a lower form altogether. Only fluorites can have had such starts, and the method says if they did. ", "series": ["The head-to-tail 90° wall on (101), in PbTiO₃, on its own relaxed lattice, with a defect at (0.5, 0.5, 0.5) of the non-polar parent's cell, in a supercell of 260 sites, changing the defect"], "lab_check": "No measured barrier or binding energy was found, nor any directly measured wall energy, so those are unchecked. The check on walls' widths was missed. In the main method PbTiO₃'s 90° wall has a width 2ξ of 3.5 Å, against 10 to 15 Å imaged at room temperature (65 to 77% less), and its energy of 70 mJ/m² is 40% above an estimate from those images (both as quoted in arXiv:cond-mat/0109257). Its 180° wall on SrTiO₃'s lattice goes from −90% to +90% in 1.4 cells, against 2 to 3 (arXiv:2209.01912). BaTiO₃'s 90° wall couldn't be compared, since its unstrained tetragonal phase is unstable at 0 K. PbTiO₃'s c/a is 1.086 in the main method and 1.167 in plain r²SCAN, against 1.064 at room temperature (2 and 10% more; doi:10.1107/S2052520616005114). Fe paired with an oxygen vacancy pins walls more than Nb does, as the hardening of PZT suggests (PMC5458888).", "frame": "The wall lies in the xy plane, with the domain A above it and B below, and a step moves it upwards, so that B grows. From the non-polar parent, A's cations are shifted against its anions towards +x, and B's towards −x, and at a 90° wall both towards +z as well. A row is a line of atoms along x.", "meanings": "The binding energy is how far the lowest of the wall's places lies below the defect deep in the domain that it prefers. It's about zero or negative for a defect that repels the wall. The highest climb is the largest rise from any place to a later one as the wall passes, where steps beyond those calculated are taken to have the clean barrier.", "binding_energy_eV": {"r²SCAN+rVV10": 0.119, "r²SCAN": 0.124, "PBEsol": 0.114, "LDA": 0.138, "HSE06": 0.156}, "energy_deep_in_B_less_that_deep_in_A_eV": {"r²SCAN+rVV10": 0.0, "r²SCAN": 0.001, "PBEsol": 0.002, "LDA": 0.007, "HSE06": 0.006}, "clean_wall's_barrier_eV": {"r²SCAN+rVV10": 0.043, "r²SCAN": 0.047, "PBEsol": 0.047}, "highest_climb_to_pass_the_defect_upwards_and_downwards_eV": {"r²SCAN+rVV10": [0.163, 0.162], "r²SCAN": [0.172, 0.171], "PBEsol": [0.163, 0.161]}, "as_the_wall_passes": {"states": ["defect deep in A", "wall 4.3 Å below the defect", "wall 2.9 Å below the defect", "wall 1.5 Å below the defect", "wall 0.1 Å below the defect", "wall 1.2 Å above the defect", "wall 2.7 Å above the defect", "wall 4.2 Å above the defect", "defect deep in B"], "energies_eV": {"r²SCAN+rVV10": [0.0, -0.008, 0.005, -0.09, -0.093, -0.119, -0.053, -0.04, 0.0], "r²SCAN": [0.0, -0.008, 0.009, -0.092, -0.095, -0.124, -0.052, -0.04, 0.001], "PBEsol": [0.0, -0.006, 0.015, -0.081, -0.082, -0.114, -0.042, -0.036, 0.002], "LDA": [0.0, -0.001, -0.093, -0.138, -0.038, 0.007], "HSE06": [0.0, -0.006, -0.105, -0.156, -0.044, 0.006]}}, "in_r²SCAN+rVV10": {"clean_wall_energy_mJ_per_m2": 69, "single_domain": {"lattice_Å": {"a": 3.875, "c": 4.21}, "change_of_polarisation_as_the_wall_passes_by_Berry_phases_µC_per_cm2": 142.2}, "deep_in_A": {"Zr in place of Ti": {"distances_to_the_nearest_counter_ions_Å": [1.95, 2.06, 2.06, 2.06, 2.08, 2.4], "Bader_charge": 2.62}, "furthest_move_of_a_host_atom": "O, by 0.16 Å"}, "deep_in_B": {"Zr in place of Ti": {"distances_to_the_nearest_counter_ions_Å": [1.95, 2.06, 2.06, 2.06, 2.08, 2.4], "Bader_charge": 2.62}, "furthest_move_of_a_host_atom": "O, by 0.17 Å"}, "at_the_lowest_of_the_wall's_places": {"Zr in place of Ti": {"distances_to_the_nearest_counter_ions_Å": [2.0, 2.03, 2.06, 2.06, 2.12, 2.29], "Bader_charge": 2.64}, "furthest_move_of_a_host_atom": "O, by 0.18 Å"}}, "from_the_last_filled_level_to_the_first_empty_one_on_the_k-mesh_deep_in_A_deep_in_B_and_at_the_lowest_place_eV": {"r²SCAN+rVV10": [2.38, 2.39, 2.37], "HSE06": [3.28, 3.29, 3.27], "with_the_walls_and_no_defect": {"r²SCAN+rVV10": 2.36, "HSE06": 3.27}}, "structure_in_r²SCAN+rVV10": {"about": "The atoms within 3.9 Å of the defect at the lowest of the wall's places, in Å from it.", "atoms": ["Zr 0.000 0.000 0.000", "O -1.499 0.000 1.316", "O 1.590 0.000 1.270", "O 0.152 2.032 -0.267", "O 0.152 -2.032 -0.267", "O -1.236 0.000 -1.717", "O 1.628 0.000 -1.617", "Pb -0.054 -2.000 -2.766", "Pb -0.053 2.000 -2.766", "Pb 2.774 -1.988 0.177", "Pb 2.773 1.989 0.177", "Pb -3.046 -1.927 0.164", "Pb -3.046 1.928 0.164", "Pb 0.305 -1.961 3.048", "Pb 0.305 1.962 3.048"]}, "run_times": ["r²SCAN+rVV10 relaxation of the unit cell in our DFT code, with starts or steps proposed by the learned potential PET-MAD, and its Berry phases (5 atoms): 31 s on 8 vCPUs (AMD EPYC).", "r²SCAN+rVV10 relaxations and elastic bands of a clean wall in our DFT code, with starts or steps proposed by the learned potential PET-MAD (65 atoms): 1,743 s on 8 vCPUs (AMD EPYC).", "r²SCAN+rVV10 single points in our DFT code, with a search for lower electronic states (65 atoms): 338 s on 8 vCPUs (AMD EPYC).", "r²SCAN+rVV10 relaxations of the clean wall in the defect's cell, in our DFT code, with starts or steps proposed by the learned potential PET-MAD (260 atoms): 1,475 s on 32 vCPUs (AMD EPYC).", "r²SCAN+rVV10 relaxations of the defect with the wall at one place, in our DFT code, with starts or steps proposed by the learned potential PET-MAD, 10 runs (260 atoms): 300 to 736 s each on 16 vCPUs (AMD EPYC, Intel Xeon).", "r²SCAN+rVV10 relaxations in our DFT code, where the defect's forms at the wall's places differed, from each other's: 6 s on 16 vCPUs (AMD EPYC).", "r²SCAN+rVV10 single points in our DFT code, with a search for lower electronic states, 2 runs (260 atoms): 1,454 to 3,805 s each on 16 vCPUs (AMD EPYC).", "r²SCAN single points in our DFT code, with a search for lower electronic states, 2 runs (260 atoms): 1,357 to 3,893 s each on 16 vCPUs (AMD EPYC).", "PBEsol single points in our DFT code, with a search for lower electronic states, 2 runs (260 atoms): 357 to 864 s each on 16 vCPUs (AMD EPYC).", "LDA single points in our DFT code, with a search for lower electronic states, 2 runs (260 atoms): 306 to 872 s each on 16 vCPUs (AMD EPYC).", "HSE06 single points in our DFT code, with a search for lower electronic states, 2 runs (260 atoms): 188 to 317 s each on one H200."]}